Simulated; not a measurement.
{"formula": "ZnMnTi(PO4)3", "space_group": "Cc", "property": "lattice thermal conductivity", "of": {"temperature_K": 300}, "method": {"name": "the phonons' Boltzmann equation with three-phonon, four-phonon and isotope scattering but none by spins, and wave-like tunnelling between branches, on forces from r²SCAN+U", "program": "The DFT code, phono3py 4.13 and FourPhonon 1.3, with our own scripts for the force constants", "known_error": "In our test of r²SCAN near 300 K on 7 crystals with such strongly damped phonons, it was typically a factor of 1.4 from the measured value, and mostly too low. None of those was a metal or a magnet, or held hydrogen."}, "notes": ["The crystal is taken as perfectly ordered, and any mixing of its elements on one kind of site, as in a solid solution, would usually lower the conductivity, and greatly if their masses differ widely.", "The conductivity is a mean over directions, for the perfect lattice as it is at 0 K, whether or not that survives to this temperature.", "The force constants were fitted to the forces in 142 randomly displaced supercells, with Born charges found by perturbation theory with PBEsol+U, on the crystal as relaxed in that, with a U of 3.9 eV on Mn.", "The forces are those of the ferromagnetic state that was calculated, at 0 K. Heat that the spins carry is left out, and so is their scattering of phonons. That scattering would lower the lattice's part, above all where the spins are disordered. In our test at 300 K, MnF₂, MnO and MnTe, and NiO and Fe₂O₃ with a U, came out at 0.7 to 1.4 times their measured conductivities, but Cr₂O₃ at 3.4 times.", "The strongest bonds set the cubic forces' share, which says little of a loosely held atom.", "The carriers' medians are weighted by the heat that each mode carries, and that of the free path needn't be the product of the other two. These medians follow whichever modes still carry the heat, so more scattering can raise them.", "Branches are counted from the lowest at each wavevector.", "The phonons' mesh has 150 wavevectors, and a listed mode's share of the heat is that of all its equivalent wavevectors together. The modes nearest Γ also stand for the longer waves that the mesh misses, so their shares, and those of the lowest frequencies, depend on the mesh. The four-phonon rates are sampled at random, so the lifetime and share of a mode that is scattered mostly that way can be far off.", "Tunnelling between branches is in the conductivity, and is left out of the shares of the heat and of the medians.", "The heat capacity and the diffusivity too are the vibrations' alone.", "Wavevectors q are in the reciprocal axes of the conventional cell.", "The remaining notes are on the crystal's structure and ground state.", "In our tests on oxides, the gap in r²SCAN with a U missed measured ones by 0.5 eV on average, and was about as often too wide as too narrow.", "r²SCAN+U can choose the wrong magnetic order, or give one to a crystal that really has none.", "With a U, an order of the d orbitals can distort a crystal far more than it really does."], "caution": "Some of these results are doubtful; see the notes after them.", "values": {"conductivity_W_per_m_K": 1.2, "conductivity_by_axis_W_per_m_K": {"a": 1.1, "b": 1.3, "c": 1.0}, "principal_conductivities_W_per_m_K": [0.97, 1.3, 1.4], "isotopically_pure_conductivity_W_per_m_K": 1.2, "conductivity_in_100_nm_grains_W_per_m_K": 1.2, "conductivity_by_axis_within_one_100_nm_grain_W_per_m_K": {"a": 1.1, "b": 1.3, "c": 0.99}, "frequency_below_which_heat_is_carried_in_100_nm_grains_cm-1": {"50%": 123, "90%": 435}, "percent_of_heat_by_the_lowest_three_branches_in_100_nm_grains": 35, "lattice_thermal_diffusivity_mm2_per_s": 0.53, "isochoric_heat_capacity_MJ_per_m3_K": 2.27, "heat_carriers": {"median_free_path_nm": 0.83, "median_speed_km_per_s": 1.7, "median_lifetime_ps": 0.52, "percent_of_heat_capacity_that_carries_half_the_heat": 3.7}, "frequency_below_which_heat_is_carried_cm-1": {"50%": 109, "90%": 426}, "percent_of_heat_by_frequency_cm-1": {"0 to 100": 49, "100 to 200": 23, "200 to 300": 10, "300 to 400": 6, "400 to 500": 4, "500 to 600": 3, "over 600": 5}, "percent_of_heat_by_branch": {"1": 9, "2": 27, "3": 3, "4": 6, "5": 2, "6": 1, "7 to 108": 53}, "modes_that_carry_the_most_heat": [{"branch": 2, "at": "q = (0, 0, 1/5)", "equivalent_wavevectors": 2, "frequency_cm-1": 39, "speed_km_per_s": 3.9, "lifetime_ps": 8.1, "percent_of_heat": 8.4}, {"branch": 2, "at": "q = (1/3, 0, 0)", "equivalent_wavevectors": 2, "frequency_cm-1": 37, "speed_km_per_s": 4.1, "lifetime_ps": 5.5, "percent_of_heat": 6.2}, {"branch": 2, "at": "q = (0, 1/5, 0)", "equivalent_wavevectors": 2, "frequency_cm-1": 30, "speed_km_per_s": 3.4, "lifetime_ps": 6.5, "percent_of_heat": 4.4}, {"branch": 4, "at": "q = (1/3, 0, −1/5)", "equivalent_wavevectors": 2, "frequency_cm-1": 63, "speed_km_per_s": 6.6, "lifetime_ps": 0.87, "percent_of_heat": 2.4}, {"branch": 2, "at": "q = (1/3, 1/5, 0)", "equivalent_wavevectors": 4, "frequency_cm-1": 45, "speed_km_per_s": 3.4, "lifetime_ps": 1.6, "percent_of_heat": 2.0}, {"branch": 2, "at": "q = (0, 1/5, 1/5)", "equivalent_wavevectors": 4, "frequency_cm-1": 43, "speed_km_per_s": 2.6, "lifetime_ps": 2.5, "percent_of_heat": 1.9}, {"branch": 2, "at": "q = (1/3, 1/5, −1/5)", "equivalent_wavevectors": 4, "frequency_cm-1": 48, "speed_km_per_s": 3.5, "lifetime_ps": 1.2, "percent_of_heat": 1.6}, {"branch": 1, "at": "q = (0, 0, 1/5)", "equivalent_wavevectors": 2, "frequency_cm-1": 29, "speed_km_per_s": 3.9, "lifetime_ps": 1.4, "percent_of_heat": 1.4}], "heat_capacity_weighted_anharmonic_linewidth_percent_of_frequency": 7.1, "cubic_forces_at_classical_thermal_displacements_percent_of_harmonic": 13, "four_phonon_percent_of_heat_carrying_phonons_scattering": 23, "tunnelling_percent_of_conductivity": 70}, "structure": {"cell": {"a": 14.432, "b": 8.515, "c": 8.566, "beta": 124.59}, "sites": [["Zn", "4a", 0, 0.246, 0], ["Mn", "4a", 0.1405, 0.2543, 0.8564], ["Ti", "4a", 0.353, 0.2483, 0.6438], ["P", "4a", 0.0976, 0.3998, 0.4505], ["P", "4a", 0.2447, 0.041, 0.2562], ["P", "4a", 0.3948, 0.3976, 0.0425], ["O", "4a", 0.0118, 0.325, 0.2536], ["O", "4a", 0.0811, 0.3507, 0.5998], ["O", "4a", 0.0814, 0.4192, 0.9315], ["O", "4a", 0.1517, 0.1439, 0.1003], ["O", "4a", 0.1947, 0.0631, 0.8332], ["O", "4a", 0.2135, 0.3492, 0.4978], ["O", "4a", 0.2827, 0.3543, 0.0057], ["O", "4a", 0.303, 0.0622, 0.6868], ["O", "4a", 0.3399, 0.146, 0.4148], ["O", "4a", 0.4021, 0.3436, 0.8778], ["O", "4a", 0.4128, 0.4218, 0.5545], ["O", "4a", 0.4846, 0.326, 0.2368]], "relaxed_in": "r²SCAN+U (U = 1.7 eV on Mn and 1.4 eV on Ti)", "starting_structure": "a calculated one from the Materials Project"}, "ground_state": {"method": "r²SCAN+U", "program": "dft", "energy_above_hull_meV_per_atom": 31, "magnetic_order": "ferromagnetic"}, "notes_on_the_results": {"notes": ["The direction of the lowest principal value lies 19° from c.", "The conductivity would be 12% higher without four-phonon scattering, and unchanged in the relaxation-time approximation.", "Our own correction for the longest sound waves, which phono3py's mesh samples poorly, gives 4% of the conductivity.", "The grains' walls are taken to scatter every phonon. The conductivity in grains includes 0.84 W/(m K) of tunnelling, which was calculated again with the walls' scattering added to the modes' widths. The values by axis within one grain include tunnelling.", "Tunnelling isn't calculated again for the mean values without four-phonon scattering and with one isotope of each element, but is held at 0.84 W/(m K).", "By the fitted force constants, the lowest optical mode at Γ is 59 cm⁻¹, with 85% of its kinetic energy on Zn; and the lowest mode of the waves that double the cell, at q = (1, 0, 1/2), is 37 cm⁻¹, with 60% of its kinetic energy on Zn and 21% on O. Under 40 cm⁻¹ the fit can be off by tens of cm⁻¹, and can hide a weak instability. A mode can be low because its atoms are heavy, so these shares needn't show which atom is held most loosely.", "At 300 K its phonons are strongly damped. Heat then also shifts their frequencies, which is left out, and can change the value by a third or more.", "A separate calculation of its harmonic spectrum, by frozen waves, found no imaginary mode at its own wavevectors.", "The remaining notes are on the crystal's structure and ground state.", "The crystal's relaxation began in space group R3c with 36 atoms in the primitive cell, and didn't keep that symmetry.", "The gap depends on the magnetic order: on the k-points of the final runs in r²SCAN+U, an order with opposed spins at +4.3 meV per Mn has a gap about 0.4 eV wider than the given order's."]}, "run_times": {"this_property": ["Drawing of randomly displaced supercells: 10 s on 4 vCPUs (AMD EPYC).", "r²SCAN+U single point, 146 runs (spin-polarised): from 19 s (108 atoms, 4 k-points) to 5.2 min (180 atoms, 4 k-points) on 16 vCPUs, summing to 4.7 h.", "PBEsol+U single point, 2 runs (36 atoms, 24 k-points, spin-polarised): 82 to 85 s each on 4 vCPUs (Intel Xeon).", "PBEsol+U single point (36 atoms, 105 k-points, spin-polarised): 37 s on 16 vCPUs (AMD EPYC).", "PBEsol+U search for the lowest filling of the orbitals (36 atoms, 6 k-points, spin-polarised, light settings): 59 s on 4 vCPUs (Intel Xeon).", "PBEsol+U relaxation (36 atoms, 24 k-points, spin-polarised, 10 steps): 32 s on 16 vCPUs (AMD EPYC).", "PBEsol+U single point with band energies, 4 runs (36 atoms, 105 k-points, spin-polarised): from 50 s (bands at 75 k-points) to 99 s (bands at 15 k-points) on 16 vCPUs, summing to 5.4 min.", "PBEsol+U DFPT permittivity and Born charges with their ground state (36 atoms, 60 k-points, further k-points of its own for the field's response, spin-polarised): 7.0 min on 16 vCPUs (Intel Xeon).", "phono3py and FourPhonon, phonon Boltzmann transport with three-phonon scattering and randomly sampled four-phonon processes, after a fit of force constants to given forces (36 atoms, 150 three-phonon q-points): 31 min on 32 vCPUs (Intel Xeon).", "Together these used 96 vCPU-hours."]}}